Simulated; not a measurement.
{"formula": "Sm2(CN2)NCl", "space_group": "Cmmm", "property": "electric field gradients and quadrupole couplings", "method": {"name": "r²SCAN", "program": "our DFT code", "known_error": "In our tests on 74 crystals, 83 quadrupole couplings of various elements lay typically 10% from the measured ones, and within 25% four times in five, though small ones can be far off."}, "notes": ["The gradients are for atoms at rest. Vzz is the tensor's principal value of largest size. A coupling is the size of eQVzz/h, for the isotope's tabulated quadrupole moment Q (Stone, IAEA, INDC(NDS)-0833, 2021). A site's number counts its element's sites in the structure's order.", "Any hyperfine field from the 4f moments of Sm is left out.", "The remaining notes are on the crystal's structure and ground state.", "Sm is calculated as trivalent, with its 4f electrons held in the core, so their moment and levels are left out. Its PAW file is pslibrary's, regenerated with an added f projector that was set by agreement with VASP.", "Sm's empty 4f level may really lie below the conduction band, and narrow the gap.", "The gap in r²SCAN is usually too narrow, unless a real 4f level lies inside it."], "caution": "Some of these results are doubtful; see the notes after them.", "structure": {"cell": {"a": 9.321, "b": 13.141, "c": 3.793}, "sites": [["Sm", "4g", 0.2124, 0, 0], ["Sm", "4j", 0, 0.3648, 0.5], ["C", "4e", 0.25, 0.25, 0], ["N", "4h", 0.3437, 0, 0.5], ["N", "8p", 0.1703, 0.324, 0], ["Cl", "4j", 0, 0.1229, 0.5]], "relaxed_in": "r²SCAN", "starting_structure": "a guess, made by putting other elements into another crystal's structure, and relaxing or resizing it with learned potentials"}, "values": {"sites": {"Sm1": {"Vzz_1e21_V_per_m2": null}, "Sm2": {"Vzz_1e21_V_per_m2": null}, "C": {"Vzz_1e21_V_per_m2": -4.08, "asymmetry": 0.05}, "N1": {"Vzz_1e21_V_per_m2": 1.16, "asymmetry": 0.08, "isotope": "14N", "quadrupole_coupling_size_MHz": 0.572, "highest_NQR_line_MHz": 0.441}, "N2": {"Vzz_1e21_V_per_m2": 1.64, "asymmetry": 0.39, "isotope": "14N", "quadrupole_coupling_size_MHz": 0.81, "highest_NQR_line_MHz": 0.687}, "Cl": {"Vzz_1e21_V_per_m2": 1.85, "asymmetry": 0.32, "Vzz_axis": "along c", "isotope": "35Cl", "quadrupole_coupling_size_MHz": 3.65, "highest_NQR_line_MHz": 1.85}}}, "ground_state": {"method": "r²SCAN", "program": "our DFT code", "energy_above_hull_meV_per_atom": 0, "magnetic_order_without_4f_moments": "none"}, "notes_on_the_results": {"notes": ["In 10²¹ V/m², Vzz comes out as −21.4 (asymmetry 0.12) at Sm1 and −11.7 (asymmetry 0.36) at Sm2. That isn't given as a value, since the 4f electrons are frozen as a round shell, which leaves out their own gradient.", "By Löwdin's projections, Cl's p orbital along the axis of Vzz holds 1.84 electrons, and the two across it 1.85 each on average. These counts move charge from anions to cations, so they compare only between sites with like neighbours, and to about 0.03 electron. In our tests an imbalance of under 0.2 electron followed the gradient poorly."]}, "run_times": {"this_property": ["Our DFT code, r²SCAN single point with electric field gradients (14 atoms, 168 k-points): 21 s on 4 vCPUs (Intel Xeon).", "Our DFT code, r²SCAN single point (14 atoms, 168 k-points): 30 s on 4 vCPUs (Intel Xeon).", "Together these used 3.4 vCPU-minutes."]}}